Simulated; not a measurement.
{"formula": "Ra2SbCl", "space_group": "R-3m", "property": "spin–orbit splittings at the band edges", "method": {"name": "r²SCAN with spin–orbit coupling", "program": "dft", "known_error": "In our tests on 11 semiconductors with no atom heavier than tellurium, r²SCAN's split-off energies were typically 5% under the measured ones (in Carrier and Wei, arXiv:cond-mat/0403409), while its gaps are usually too narrow, and its spin splittings have had only one test against measurement (Sakano et al., arXiv:1205.3005)."}, "notes": ["The bands, and so the gap, were made self-consistent with spin–orbit coupling, with no atom moved.", "The crystal has an inversion, which with time reversal keeps every level twofold, so no band's spins are split.", "Coordinates of k are in the reciprocal axes of the conventional cell.", "The remaining notes are on the crystal's structure and ground state.", "Nearly all the compounds of Ra from which the hull is built are copies of like elements' compounds, so a missing competing phase is likelier than usual.", "The gap in r²SCAN+rVV10 is typically 20 to 30% too narrow, by our tests.", "With spin–orbit coupling a gap in r²SCAN+rVV10 is usually too narrow, so it needn't be nearer the real one than the gap without."], "caution": "Some of these results are doubtful; see the notes after them.", "structure": {"cell": {"a": 5.156, "c": 22.005}, "sites": [["Ra", "6c", 0, 0, 0.2493], ["Sb", "3a", 0, 0, 0], ["Cl", "3b", 0, 0, 0.5]], "relaxed_in": "r²SCAN+rVV10", "starting_structure": "a guess, made by putting other elements into a structure that a learned potential had relaxed, and scaling its cell"}, "values": {"r²SCAN_gap_without_the_coupling_eV": 1.28, "r²SCAN_gap_with_the_coupling_eV": 1.11, "valence_top_at": "Γ", "conduction_bottom_at": "zone-boundary point k = (0, 0.5, 1)", "valence_spin_splitting_meV": 0, "valence_spin_splitting_coefficient_α_eV_Å": 0, "conduction_spin_splitting_meV": 0, "conduction_spin_splitting_coefficient_α_eV_Å": 0}, "ground_state": {"method": "r²SCAN+rVV10", "program": "dft", "energy_above_hull_meV_per_atom": 39, "magnetic_order": "none"}, "notes_on_the_results": {"notes": ["Without the coupling, the valence edge at Γ has three levels within 779 meV. With it, the second pair of levels there lies 299 meV lower than the first, and the third 1.03 eV lower. The closest fit to one threefold level has a split-off energy of 507 meV. That doesn't count as a value, since levels so far apart may be unrelated, and fit by chance.", "Without the coupling, the conduction edge isn't a threefold level that lies clear of the other bands, so it gets no split-off energy."]}, "run_times": {"this_property": ["r²SCAN single point, 2 runs (4 atoms): 6 s (49 k-points) and 13 s (245 k-points) on 4 vCPUs (Intel Xeon).", "r²SCAN single point with band energies, 2 runs (4 atoms, 49 k-points): 9 s (bands at 20 k-points) and 13 s (bands at 51 k-points) on 4 vCPUs (Intel Xeon).", "r²SCAN+SOC single point with band energies (4 atoms, 49 k-points, with a search for the band edges over many further k-points): 35 s on 16 vCPUs (Intel Xeon).", "Together these used 12 vCPU-minutes."]}}